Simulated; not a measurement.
{"formula": "ZnB2C8N8", "space_group": "P-3m1", "property": "large polarons", "method": {"name": "r²SCAN+rVV10, by Fröhlich's model and Feynman's solution of it, from the band masses, the Born charges and the vibrations at Γ, with the response to a field in r²SCAN", "program": "dft", "known_error": "In our tests on six simple semiconductors and halides, the electrons' coupling lay within 20% of the value that follows from measurements in five (listed by Devreese, arXiv:cond-mat/0004497) and was half of it in CuCl (whose measured phonon we took from memory), and holes, edges of d or f bands and compounds of Pb, Bi or Po weren't tested."}, "notes": ["Masses are in electron masses, at the polar phonons' energy from each band edge, and α is the Fröhlich coupling. The model leaves out short-range forces, which can trap a carrier whatever its α.", "The remaining notes are on the crystal's structure and ground state.", "The gap in r²SCAN+rVV10 is typically 20 to 30% too narrow, by our tests."], "structure": {"cell": {"a": 7.463, "c": 5.876}, "sites": [["Zn", "1a", 0, 0, 0], ["B", "2d", "1/3", "2/3", 0.3631], ["C", "2d", "1/3", "2/3", 0.6319], ["C", "6i", 0.2181, 0.7819, 0.2711], ["N", "2d", "1/3", "2/3", 0.828], ["N", "6i", 0.1347, 0.8653, 0.2042]], "relaxed_in": "r²SCAN+rVV10", "starting_structure": "a calculated one from the Materials Project"}, "values": {"electron_frohlich_coupling": 4.04, "electron_polaron_binding_meV": 116, "electron_polaron_mass_m_e": 4.4, "hole_frohlich_coupling": 6.47, "hole_polaron_binding_meV": null, "hole_polaron_mass_m_e": null, "mean_longitudinal_polar_phonon_meV": 27}, "ground_state": {"method": "r²SCAN+rVV10", "program": "dft", "energy_above_hull_meV_per_atom": 556, "magnetic_order": "none"}, "notes_on_the_results": {"notes": ["ε∞ is 2.48 and ε₀ is 3.72, and 1/ε∞ − 1/ε₀, as a mean over directions, is 0.135. The longitudinal polar modes that screen most lie between 15 and 64 meV. One mean stands for them only roughly.", "Electrons, at Γ: the conductivity mass is 1.7, and α uses ⟨√m⟩² = 1.6. Summed over the polar modes, α is 4.04, and with a mean phonon of 27 meV the length √(ħ/2mω) is 9.2 Å. The polaron is bound by 116 meV, and its mass is 4.4.", "Holes, at M: the conductivity mass is 3.9, and α uses ⟨√m⟩² = 4.6. Summed over the polar modes, α is 6.47, and with a mean phonon of 28 meV the length √(ħ/2mω) is 5.5 Å. The polaron is bound by 203 meV, and its mass is 86. With the band's anisotropy, the coupling adds to the polaron's mass, to first order, as α = 9.20 would in a round band. By direction and band, the masses run from about 1.5 to 40 or more, so one mass stands for them only roughly. The polaron's binding and mass count as no value, since so strongly coupled a carrier may well trap itself and hop, which a large polaron's model doesn't describe.", "Each band within 0.12 eV of an edge is calculated out to 0.4 Å⁻¹ from it, and interpolated smoothly between the calculated directions. The conductivity mass is from the carriers' mean squared speed in those bands, by Boltzmann's weights. Their kT is set to two fifths of the phonons' energy, so that a parabolic band's current would be carried at that energy.", "For the coupling and the range of masses, a band is taken as a parabola in each direction, which understates α and the polaron's mass where it flattens further out. Where it doesn't reach the phonons' energy, the parabola is fitted where it comes nearest to that, and is rough. In the coupling, a split-off band counts by its Boltzmann factor at 300 K, or is left out if it's over 0.04 eV away and flat in some direction. A polaron's mass is the conductivity mass times the factor that Feynman's whole solution gives for the ellipsoid that best fits its band."]}, "run_times": {"this_property": ["r²SCAN+rVV10 finite-difference Γ-point phonons with their ground state (19 atoms, 36 k-points): 38 s on 16 vCPUs (Intel Xeon).", "r²SCAN DFPT permittivity and Born charges with their ground state (19 atoms, 36 k-points, further k-points of its own for the field's response): 49 s on 4 vCPUs (AMD EPYC 7R43).", "r²SCAN+rVV10 single point with band energies, 2 runs (19 atoms, 36 k-points): 9 s (bands at 56 k-points) and 14 s (bands at 98 k-points) on 16 vCPUs (Intel Xeon).", "Together these used 20 vCPU-minutes."]}}